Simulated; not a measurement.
{"formula": "TiSi", "space_group": "Cmcm", "property": "dilute substitutional solute", "of": {"solute": "As"}, "method": {"name": "r²SCAN supercell, relaxed in a fixed cell and corrected for its strain", "program": "dft", "known_error": "In pure non-magnetic metals, plain r²SCAN missed 22 measured heats of solution by 0.13 eV on average and up to 0.5, 32 changes of volume by 0.6 Å³ and up to 3.8, with transition metals' the worst, and 18 bindings with a vacancy by 0.07 eV and up to 0.2, and all three heats at saturation were 0.3 to 0.7 eV too high; no compound was checked."}, "notes": ["One atom of As took the place of one of Si or Ti in a supercell of 48 atoms that repeats every 9.4 Å, and the atoms were relaxed in the fixed cell. Each of two unlike sites was calculated."], "values": {"replaces": "Si", "heat_of_solution_from_its_element_eV": -0.2, "chemical_potential_of_the_replaced_atom_for_that_heat_from_its_element_eV": -0.54, "heat_of_solution_at_saturation_eV": 0.88, "change_of_volume_Å3_per_solute_atom": 1.9}, "structure": {"cell": {"a": 3.509, "b": 9.358, "c": 3.593}, "sites": [["Ti", "4c", 0, 0.144, 0.25], ["Si", "4c", 0, 0.4171, 0.25]], "relaxed_in": "r²SCAN", "starting_structure": "a calculated one from the Alexandria database"}, "ground_state": {"method": "r²SCAN", "program": "dft", "energy_above_hull_meV_per_atom": 0, "magnetic_order": "none"}, "notes_on_the_results": {"notes": ["Its heat of solution on Si is −0.20 eV, counted from black As (space group Cmce, not its usual form), so dissolving it gives off heat. That is for the growth of the host that favours the solute most, with a chemical potential, counted from the element at 0 K, of −0.54 eV for Si, in equilibrium with solid Ti₅Si₄ from the Materials Project. The heat would be 2.42 eV on Ti, in the growth that favours each. So those differences needn't be site preferences. The As prefers the site of Si to that of Ti by 3.10 eV where the host is grown poorest in Si, and the site of Si to that of Ti by 2.14 eV where it is poorest in Ti. At saturation the heat on Si is 0.88 eV, with chemical potentials, counted from the elements at 0 K, of −0.60 eV for As and −0.06 eV for Si, in equilibrium with solid TiAs from the Materials Project. The higher the heat at saturation, the less dissolves.", "With the As on Si, relaxing moves the nearest atoms: 2 Si by 0.06 Å outwards; 7 Ti by 0.01 Å outwards on average. The As ends 0.05 Å off the site, and as nearest neighbours has 2 Si at 2.47 Å and 7 Ti at 2.54 to 2.78 Å. By the cell's stress and the host's bulk modulus, each atom of As would swell the crystal by 1.9 Å³, or 13% of a mean atom's volume. This state has no moments, and no run started with one on the solute.", "On Ti the As would change the volume by +7.6 Å³, ends 0.63 Å off the site, and has 1 Si at 2.25 Å.", "No site between the atoms was calculated. Each cell was relaxed again after the As had been pushed 0.3 Å off its place, so that no symmetry could hold it. That gained no more than 0.02 eV. A lower form may still have been missed. Zero-point motion and the entropy of vibrations are left out."]}, "run_times": {"this_property": ["Choice of a supercell: 2 s on 16 vCPUs (AMD EPYC).", "r²SCAN single point, 3 runs (4 atoms, 2,304 k-points): 9 to 10 s each on 4 vCPUs (AMD EPYC), summing to 28 s.", "r²SCAN single point, 4 runs (48 atoms): from 31 s (3×3×3 k-mesh, spin-polarised) to 71 s (192 k-points) on 16 vCPUs (AMD EPYC), summing to 3.2 min.", "r²SCAN relaxation in a fixed cell, 6 runs (48 atoms, 3×3×3 k-mesh): from 22 s (4 steps) to 48 s (5 steps) on 16 vCPUs (AMD EPYC), summing to 3.3 min.", "Together these used 1.8 vCPU-hours.", "Its runs, timed or not, include those on the perfect crystal, but not any shared ones behind its elements' energies and its competing phases."]}}